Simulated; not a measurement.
{"formula": "La2Co12P7", "space_group": "P-6", "property": "relaxed structure and formation energy", "method": {"name": "r²SCAN", "program": "dft", "known_error": "On magnetic metals in our tests, it missed measured formation enthalpies by 0.08 eV per atom and volumes by 2% on average. Its competing phases and elements may have used any of our builds. Put on one zero, their energies agreed within 0.13 meV per atom in nine of ten, but about one magnetic run in fifty ended in another state."}, "notes": ["A learned potential took the relaxation's first steps, and DFT finished it. No distortion of lower symmetry was looked for, except any that an order of spins or orbitals brings, so the crystal may be unstable against one.", "The hull is built from a list of measured and predicted phases of these elements, in the same method. Most of those were relaxed by a learned potential and then loosely by DFT, which in a few left the potential's cell as it was.", "In our tests the cohesive energies of 22 transition metals missed by 0.4 eV per atom on average, and a compound carries its elements' errors in proportion.", "The states at the Fermi level are averaged over about 0.1 eV.", "A label such as La1 counts that element's sites, in the structure's order.", "The formation energy is relative to double hcp La, ferromagnetic fcc Co (lower in r²SCAN than its usual form) and black P (measured enthalpies usually start from red P or else from white P, which lies higher).", "Our list of phases has no other structure of this formula, so none was compared.", "r²SCAN puts the magnetic metals Cr, Fe and Co too low in energy beside many of their compounds, so one that has been made can seem unstable, most of all where that element is among its competing phases. In our tests, the formation energies of CoSb, Co₂P, Zr₂Co, HfCo₂, FeGe, FeSi and Cr₃Si lay about 0.1 to 0.2 eV per atom above measured ones, but those of Pt's alloys with Cr or Fe (CrPt₃, FePt, FePt₃ and Fe₃Pt) lay about as far below.", "r²SCAN can give a metal moments that are too large, or that the real one lacks, and can choose the wrong order."], "structure": {"cell": {"a": 9.033, "c": 3.717}, "sites": [["La", "1a", 0, 0, 0], ["La", "1d", "1/3", "2/3", 0.5], ["Co", "3j", 0.0906, 0.3922, 0], ["Co", "3j", 0.3968, 0.2131, 0], ["Co", "3k", 0.0463, 0.7604, 0.5], ["Co", "3k", 0.5536, 0.1281, 0.5], ["P", "1e", "2/3", "1/3", 0], ["P", "3j", 0.0718, 0.6382, 0], ["P", "3k", 0.2721, 0.0414, 0.5]], "relaxed_in": "r²SCAN", "before_relaxation": {"source": "a calculated one from the Alexandria database", "space_group": "P-6", "cell": {"a": 9.132, "c": 3.65}, "sites": [["La", "1a", 0, 0, 0], ["La", "1d", "1/3", "2/3", 0.5], ["Co", "3j", 0.0984, 0.3918, 0], ["Co", "3j", 0.3976, 0.2131, 0], ["Co", "3k", 0.0461, 0.7639, 0.5], ["Co", "3k", 0.5407, 0.105, 0.5], ["P", "1e", "2/3", "1/3", 0], ["P", "3j", 0.0661, 0.6284, 0], ["P", "3k", 0.2721, 0.0405, 0.5]]}}, "values": {"formation_energy_eV_per_atom": -0.646, "energy_above_hull_meV_per_atom": 34, "cohesive_energy_eV_per_atom": 4.85, "band_gap_eV": 0.0, "states_at_fermi_level_per_eV_per_atom": 0.41, "unenhanced_sommerfeld_coefficient_mJ_per_K2_per_mol_of_atoms": 0.97, "density_g_per_cm3": 7.6, "volume_Å3_per_atom": 12.51, "magnetic_order": "ferromagnetic", "kind_of_order_is_decided_in_this_method": true, "net_moment_μB_per_formula_unit": 9.43, "dimensions_of_bonding": 3, "is_polar": false, "nearest_neighbours_Å": {"Co–P": 2.12, "La–P": 2.91}, "neighbours": {"La1": "6 P at 2.95 Å, 12 Co (6 at 3.04, 3 at 3.11 and 3 at 3.21 Å) and 2 La at 3.72 Å [LaP₆ trigonal prism; 3 more P at 3.64 Å]", "La2": "6 P at 2.91 Å, 9 Co (6 at 3.00 and 3 at 3.10 Å) and 2 La at 3.72 Å [LaP₆ trigonal prism; 3 more P at 3.69 Å]", "Co1": "4 P (3 at 2.29 and 1 at 2.31 Å), 5 Co (1 at 2.43, 2 at 2.73 and 2 at 2.84 Å) and 3 La (2 at 3.00 and 1 at 3.21 Å) [CoP₄ tetrahedron, angles 106 to 116°]", "Co2": "4 P (1 at 2.12, 1 at 2.17 and 2 at 2.32 Å), 7 Co at 2.43 to 2.67 Å and 1 La at 3.11 Å [CoP₄ tetrahedron, angles 101 to 113°]", "Co3": "4 P (2 at 2.23, 1 at 2.33 and 1 at 2.37 Å), 5 Co (2 at 2.61, 1 at 2.62 and 2 at 2.73 Å) and 3 La (2 at 3.04 and 1 at 3.10 Å) [CoP₄ tetrahedron, angles 107 to 115°]", "Co4": "5 P (1 at 2.26, 2 at 2.46 and 2 at 2.63 Å) and 9 Co at 2.62 to 2.84 Å", "P1": "9 Co (3 at 2.12 and 6 at 2.46 Å)", "P2": "7 Co (5 at 2.17 to 2.31 and 2 at 2.63 Å) and 2 La at 2.91 Å", "P3": "7 Co at 2.26 to 2.37 Å and 2 La at 2.95 Å"}, "lowest_mixture_of_other_formulas": [{"formula": "LaCo5P3", "space_group": "Cmcm", "share_of_atoms": 0.857, "formation_energy_eV_per_atom": -0.718, "structure_is_from": "the Materials Project"}, {"formula": "Co2P", "space_group": "Fm-3m", "share_of_atoms": 0.143, "formation_energy_eV_per_atom": -0.455, "structure_is_by_analogy": true}], "energy_above_that_mixture_meV_per_atom": 34}, "notes_on_the_results": {"notes": ["Through its 6 P, each La shares faces with 2 La, edges with 12 Co, and corners with 18 Co. Through their 4 P, Co1 and Co3 each share edges with 3 La and 5 Co, and corners with 2 La and 14 Co (Co–P–Co 108 to 148°). Through its 4 P, Co2 shares edges with 1 La and 7 Co, and corners with 4 La and 12 Co (Co–P–Co 106 to 148°). Through its 5 P, Co4 shares edges with 1 La and 11 Co, and corners with 4 La and 12 Co (Co–P–Co 109 to 142°).", "The Co₂P in the mixture lies 50 meV per atom below a measured form, which is in space group Pnma (COD 9009202).", "The relaxed crystal is itself among the listed phases, one built by analogy with a form of Pr₂Co₁₂P₇."]}, "run_times": {"relaxation_and_ground_state": ["The learned potential PET-OMat, first guess at the structure, which DFT may not use (21 atoms): 6 s on 4 vCPUs (AMD EPYC).", "r²SCAN single point (21 atoms, 63 k-points, spin-polarised): 30 s on 4 vCPUs (AMD EPYC).", "r²SCAN single point, 20 runs: from 17 s (21 atoms, 275 k-points, light settings) to 4.7 min (42 atoms, 234 k-points, spin-polarised) on 16 vCPUs, summing to 30 min.", "r²SCAN relaxation, 4 runs (spin-polarised): from 80 s (21 atoms, 160 k-points, 8 steps) to 11 min (42 atoms, 75 k-points, 9 steps) on 16 vCPUs, summing to 16 min.", "r²SCAN single point, 3 runs (21 atoms, 275 k-points, spin-polarised, light settings): 2.5 to 7.2 min each on 16 vCPUs, summing to 13 min.", "r²SCAN single point with band energies (21 atoms, 468 k-points, bands at 132 k-points, spin-polarised): 96 s on 16 vCPUs (Intel Xeon).", "Together these used 16 vCPU-hours."]}}